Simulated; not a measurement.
{"formula": "Ba3Sn5", "space_group": "Fdd2", "property": "plasma frequency and Fermi velocity", "method": {"name": "r²SCAN", "program": "The DFT code and BoltzTraP2 26.3.1", "known_error": "In our tests on 28 metals, its plasma frequencies missed the measured ones by 13% in the median and were mostly too high, most of all in the magnets Fe and FeSn, at 1.7 and 2.6 times the measured."}, "notes": ["BoltzTraP2 interpolated the bands from 1219 irreducible k-points. The sums over the Fermi surface are at 300 K, without spin–orbit coupling. The plasma frequency is Drude's, unscreened. All electrons are taken to have one mean free path λ, which isn't calculated. Correlations that make electrons heavier are left out."], "caution": "The crystal's structure or ground state is in some doubt; see the notes after the results.", "structure": {"cell": {"a": 6.973, "b": 21.027, "c": 16.549}, "sites": [["Ba", "8a", 0, 0, 0], ["Ba", "16b", 0.0123, 0.1704, 0.4998], ["Sn", "8a", 0, 0, 0.5648], ["Sn", "16b", 0.0035, 0.3336, 0.5866], ["Sn", "16b", 0.0202, 0.1677, 0.9142]], "relaxed_in": "r²SCAN", "starting_structure": "a calculated one from the Alexandria database"}, "values": {"plasma_frequency_eV": 0.93, "rms_fermi_velocity_1e5_m_per_s": 2.05, "resistivity_times_mean_free_path_1e-16_ohm_m2": 136, "lowest_plasma_frequency_eV": 0.55, "highest_plasma_frequency_eV": 1.1, "resistivity_times_mean_free_path_along_best_axis_1e-16_ohm_m2": 102, "resistivity_times_mean_free_path_along_worst_axis_1e-16_ohm_m2": 283}, "ground_state": {"method": "r²SCAN", "program": "dft", "energy_above_hull_meV_per_atom": 56, "magnetic_order": "none"}, "notes_on_the_results": {"notes": ["The plasma frequency is 1.10 eV along c, 1.04 along a and 0.55 along b, with a root mean square of 0.93. On their own k-mesh, these sums have 0.30 states per eV and atom at the Fermi level.", "The resistivity times λ is 102 × 10⁻¹⁶ Ω m² along c, 114 along a and 283 along b, with a harmonic mean of 136.", "The remaining notes are on the crystal's structure and ground state.", "Another structure of this formula, a measured one (COD 1537176) in space group Cmcm, lies 45 meV per atom below the crystal."]}, "run_times": {"this_property": ["r²SCAN single point with band energies, 9 runs (16 atoms, 81 k-points): from 27 s (bands at 37 k-points) to 7.2 min (bands at 1,219 k-points) on 16 vCPUs (Intel Xeon), summing to 22 min.", "BoltzTraP2, band interpolation and Boltzmann transport, 5 runs (16 atoms, 6 bands): from 2 s (37 irreducible k-points) to 9 s (1,219 irreducible k-points) on 4 vCPUs, summing to 19 s.", "Together these used 6.0 vCPU-hours."]}}